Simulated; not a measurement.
{"formula": "BaAg2SiTe3Se", "space_group": "Cm", "property": "refractive index and optical absorption", "method": {"name": "r²SCAN+rVV10 by independent particles, moved to HSE06's gap, without excitons, local fields, phonons or spin–orbit coupling", "program": "dft", "known_error": "In our tests on 54 crystals with direct gaps over 1.2 eV, it missed the refractive index measured below the gap by 3% on average, while Abbe numbers were about a quarter too high, and absorption near the edge was often only half the measured."}, "notes": ["If p, d or f levels of Te form a band edge, spin–orbit coupling mixes them, which can brighten a weak or forbidden transition, though not one that parity forbids, and can shrink the spread between polarisations.", "The onsets share the error of HSE06's gap. In our tests on 80 compounds of Cu or Ag, HSE06 missed the measured gap by 0.35 eV on average, and was usually too narrow.", "Coordinates of k are in the reciprocal axes of the conventional cell.", "The remaining notes are on the crystal's structure and ground state.", "r²SCAN+rVV10 puts Cu's and Ag's filled d levels too high, so such a compound's gap is typically 0.6 to 1.1 eV too narrow, and can close."], "caution": "Some of these results are doubtful; see the notes after them.", "structure": {"cell": {"a": 8.71, "b": 10.627, "c": 6.682, "beta": 129}, "sites": [["Ag", "4b", 0, 0.2455, 0], ["Ba", "2a", 0.4704, 0, 0.4631], ["Si", "2a", 0.9923, 0, 0.5172], ["Te", "2a", 0.6442, 0, 0.1039], ["Te", "4b", 0.1497, 0.1951, 0.5064], ["Se", "2a", 0.0096, 0, 0.8706]], "relaxed_in": "r²SCAN+rVV10", "starting_structure": "a calculated one from the Open Quantum Materials Database"}, "values": {"refractive_index_at_long_wavelengths": 2.78, "electronic_permittivity": 7.74, "refractive_index_at_589_nm": 3.19, "refractive_index_at_589_nm_by_polarisation": {"at 12° from a": 2.94, "at 51° from c": 3.29, "along b": 3.34}, "birefringence_at_long_wavelengths": 0.287, "birefringence_at_589_nm": 0.394, "abbe_number": null, "onset_of_direct_absorption_at_1_per_μm_eV": 2.11, "onset_above_band_gap_eV": 1.15, "onset_of_direct_absorption_at_10_per_μm_eV": 2.69, "direct_absorption_at_589_nm_per_μm": 1.0, "efficiency_of_an_ideal_solar_cell_0.5_μm_thick_by_direct_absorption_percent": 10.2}, "ground_state": {"method": "r²SCAN+rVV10", "program": "dft", "energy_above_hull_meV_per_atom": 38, "magnetic_order": "none"}, "notes_on_the_results": {"notes": ["Every transition is moved up by 0.41 eV, which makes the least direct gap 0.95 eV, as in HSE06. That is also its band gap.", "The transition across r²SCAN+rVV10's least direct gap, at the zone-boundary point k = (1, 0, −0.5), is weak: its Kane energy 2|p|²/m is 0.02 eV, as a mean over polarisations. The first transition at that point whose mean Kane energy is 1 eV or more lies 1.97 eV higher.", "Direct absorption that is under 1 per μm, but can still matter in a thick piece, begins at the least direct gap of 0.95 eV.", "Some polarisation reaches 1 per μm at 1.96 eV, and at 2.18 eV all of them do, a spread of 0.22 eV. The first polarisation lies along b and the last at 12° from c, 90° apart.", "Up to 8 eV, the mean ε₂, smoothed by 0.1 eV, has peaks of 10 at 4.1 eV and 11 at 5.2 eV.", "Light of 589 nm lies above the direct gap, so the index there is the real part of a complex one, which we haven't tested and which can change fast with the wavelength. The mean index rises by 0.4328 from 656 to 486 nm, for an Abbe number of 5.1, which doesn't count, since the crystal absorbs at or near those wavelengths.", "Sunlight (AM1.5G) offers 50.9 mA/cm² above the band gap of 0.95 eV, of which a film 500 nm thick on a mirror, with no reflection at its front, absorbs 17.5. With only the radiative loss of a perfect absorber with that gap, a film's efficiency would be 10.2%."]}, "run_times": {"this_property": ["HSE06 single point with band energies (8 atoms, 60 k-points, bands at 2 k-points): 24 s on 16 vCPUs (AMD EPYC).", "HSE06 single point (8 atoms, 60 k-points): 21 s on 16 vCPUs (AMD EPYC).", "r²SCAN+rVV10 single point with independent-particle optics (8 atoms, 128 k-points, 106 bands, k·p interpolation between the k-points): 1.7 min on 4 vCPUs (AMD EPYC).", "r²SCAN+rVV10 single point with independent-particle optics (8 atoms, 128 k-points, 1 k-point for the optics, 19 empty bands): 61 s on 4 vCPUs (AMD EPYC).", "Together these used 23 vCPU-minutes."]}}